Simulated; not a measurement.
{"formula": "Sc6HfAl", "space_group": "P4/mmm", "property": "magnetic ordering temperature, exchange couplings and magnons", "method": {"name": "r²SCAN linear response, with a classical Monte Carlo", "program": "The DFT code and UppASD 6.0.2"}, "notes": ["The spins are turned slightly, with all the electrons free to relax, and the energy is mapped on E = −Σ J e·e over pairs of unit vectors, so a positive J favours parallel spins.", "The response is on a k-mesh of 256 points, with 172 empty bands and a smearing of 0.1 eV.", "The model leaves out anisotropy, which can hold a collinear order against a small gain.", "The Curie–Weiss temperature is much rougher than an ordering temperature, and can have the wrong sign where couplings compete.", "A coupling's neighbours are the number of such pairs that an atom of its first site has, on average.", "An element's sites are numbered as they come in the structure.", "The values leave out spin–orbit coupling."], "caution": "Some of these results are doubtful; see the notes after them.", "structure": {"cell": {"a": 6.374, "c": 4.555}, "sites": [["Sc", "2e", 0, 0.5, 0.5], ["Sc", "4j", 0.247, 0.247, 0], ["Hf", "1b", 0, 0, 0.5], ["Al", "1d", 0.5, 0.5, 0.5]], "relaxed_in": "r²SCAN", "starting_structure": "a calculated one from the Alexandria database"}, "values": {"neel_temperature_K": null, "mean_field_temperature_K": null, "curie_weiss_temperature_K": 40, "model_keeps_the_order": false, "magnon_bandwidth_meV": null, "mean_spins_with_what_they_induce_μB": {"Sc1": 0.23, "Sc2": 0.44}, "chief_couplings": [{"pair": "Sc2–Sc2", "distance_Å": 3.15, "neighbours": 1, "spins": "opposed", "J_meV": -1.97}, {"pair": "Sc2–Sc2", "distance_Å": 3.15, "neighbours": 1, "spins": "parallel", "J_meV": -1.34}, {"pair": "Sc2–Sc2", "distance_Å": 3.22, "neighbours": 2, "spins": "parallel", "J_meV": 7.55}, {"pair": "Sc2–Sc2", "distance_Å": 4.51, "neighbours": 2, "spins": "half opposed", "J_meV": -1.78}, {"pair": "Sc2–Sc2", "distance_Å": 5.54, "neighbours": 4, "spins": "half opposed", "J_meV": -1.41}, {"pair": "Sc2–Sc2", "distance_Å": 6.37, "neighbours": 2, "spins": "opposed", "J_meV": -2.23}, {"pair": "Sc2–Sc2", "distance_Å": 6.37, "neighbours": 4, "spins": "half opposed", "J_meV": -0.38}, {"pair": "Sc1–Sc2", "distance_Å": 3.2, "neighbours": 8, "spins": "parallel", "J_meV": 2.1}]}, "ground_state": {"method": "r²SCAN", "program": "dft", "energy_above_hull_meV_per_atom": 112, "magnetic_order": "antiferromagnetic", "kind_of_order_is_decided_in_this_method": false}, "notes_on_the_results": {"notes": ["No d or f shell in it has a moment of over 0.25 μB, so the model takes the atoms with the largest moments for its spins. Such moments needn't act as rigid spins, so its temperatures may be far off.", "In this calculation it is a metal.", "All of one atom's couplings add up to: Sc1 +14.9, Sc2 +24.5 meV. In such a sum each counts as positive where it favours this order. The model fades them out between 7 and 14 Å, and each sum is of the faded ones, though the chief couplings are given whole. Pairs that the crystal's symmetry relates have different couplings in this order, which no Heisenberg model on a rigid lattice would give. One cause may be that the order strains the cell, so that the pairs' lengths differ from those listed by up to 0.02 Å. The couplings are therefore averaged, and then add up to: Sc1 +14.9, Sc2 +23.9 meV. In the model, parallel spins lie 4.9 meV per spin above this order, with the structure held.", "Cooled in UppASD, the model ends in a spiral or canted state, 0.90 meV per spin below this order. That gain is 7.6% of the cooled state's energy. In that state the Sc1–Sc2 pairs at 3.20 Å that are parallel in this order have a mean cosine of +0.48, and the Sc2–Sc2 pairs at 5.54 Å that are parallel in this order have a mean cosine of −0.10. That is for the averaged couplings. With those that were calculated, a small turn lowers this order's energy markedly, so a canted state or another order may lie lower.", "In a classical Monte Carlo (UppASD) the cooled state orders at 64 K, against 109 K in mean field. Since that state isn't the collinear order that was calculated, neither of its temperatures is given as a value. Couplings from small turns may not hold so far from the calculated order, so they suggest only that turning some spins would lower it. Moments this small change their size as they turn, which the model leaves out, so the temperatures may be wrong by a factor of two or more.", "The remaining notes are on the crystal's structure and ground state.", "The magnetic order is undecided, since the lowest states are too close to rank with confidence. DFT often gives a metal weak moments that the real one lacks, so this one's may not be real.", "In its magnetic order, a distortion strains the crystal by up to 0.3%, which is averaged out in the structure that is given."]}, "run_times": {"this_property": ["r²SCAN single point (16 atoms, 48 k-points, spin-polarised, light settings): 68 s on 4 vCPUs (Intel Xeon).", "r²SCAN single point with exchange couplings (16 atoms, 256 k-points, spin-polarised): 3.5 h on 16 vCPUs (Intel Xeon).", "UppASD, classical Heisenberg Monte Carlo temperature scan with the model's ground state (10 spins and 1,602 couplings per cell, supercells of some thousands of spins): 70 s on 16 vCPUs (AMD EPYC).", "Together these used 57 vCPU-hours."]}}